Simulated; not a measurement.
{"formula": "RbAuBr3", "space_group": "C2/m", "property": "lattice thermal conductivity", "of": {"temperature_K": 300}, "method": {"name": "the phonons' Boltzmann equation with three-phonon, four-phonon and isotope scattering, and wave-like tunnelling between branches, on forces from r²SCAN+rVV10", "program": "The DFT code, phono3py 4.13 and FourPhonon 1.3, with our own scripts for the force constants", "known_error": "In our tests near 300 K, some in PBEsol, crystals that were too anharmonic for this method or had imaginary modes came out at 0.3 to 4 times the measured value."}, "notes": ["An element's sites are numbered in the order in which the structure lists them.", "Wavevectors q are in the reciprocal axes of the conventional cell.", "The values leave out spin–orbit coupling."], "caution": "Some of these results are doubtful; see the notes after them.", "values": {"conductivity_W_per_m_K": null}, "structure": {"cell": {"a": 12.755, "b": 7.342, "c": 8.022, "beta": 120.34}, "sites": [["Rb", "4i", 0.2346, 0, 0.7326], ["Au", "2a", 0, 0, 0], ["Au", "2d", 0, 0.5, 0.5], ["Br", "4i", 0.221, 0, 0.1534], ["Br", "8j", 0.0308, 0.2618, 0.3083]], "relaxed_in": "r²SCAN+rVV10", "starting_structure": "a calculated one from the Materials Project"}, "ground_state": {"method": "r²SCAN+rVV10", "program": "dft", "energy_above_hull_meV_per_atom": 0, "magnetic_order": "none"}, "notes_on_the_results": {"notes": ["The conductivity isn't settled, since at 300 K the calculated widths of its phonons are on average 12.7% of their frequencies, and we trust this perturbation theory only up to 8%. Without four-phonon scattering, whose calculated rates are unsure once they are so high, the mean width would be 8.2%. The fitted force constants give no imaginary phonon.", "The solution itself came to 0.27 W/(m K), as a mean over directions. That and the figures below may be far off, and count as no values. In our tests, crystals that were too anharmonic mostly came out at 0.4 to 0.9 times their measured conductivities, but CuI at 4 times. The force constants were fitted to the forces in 142 randomly displaced supercells, with Born charges found by perturbation theory with r²SCAN.", "By direction, the solution came to 0.29 W/(m K) along a, 0.25 along b and 0.30 along c, and its principal values are 0.25, 0.26 and 0.31. The lowest lies along b.", "The heat capacity is 1.25 MJ/(m³ K). In displacements as large as classical thermal motion's, the cubic forces are 26% of the harmonic ones. The strongest bonds set that figure, which says little of a loosely held atom. Over all the modes, most of which carry little heat, the phonons' widths are on average 12.7% of their frequencies, and would be 8.2% without four-phonon scattering. Four-phonon collisions make 23% of the scattering of those that carry the heat.", "Half of the heat is carried by phonons below 17 cm⁻¹, and nine tenths below 60, in a spectrum that reaches 242 and whose widest gap runs from 113 to 144. Half is carried by free paths of over 5.1 nm, in modes that hold 0.75% of the heat capacity. Half is carried by phonons that are faster than 1.2 km/s, and half by those that live longer than 3.5 ps. These medians follow whichever modes still carry the heat, so more scattering can raise them.", "By frequency, in steps of 20 cm⁻¹ from zero, the shares of the heat are 58, 24, 8, 2, 1, 1, 0 and 2%, with 5% above 160. By branch, counted from the lowest at each wavevector, the first 6 carry 24, 27, 25, 5, 1 and 1%, and the other 24 together 18%.", "These are the 8 modes with the largest shares of the heat on this mesh of 990 wavevectors, each with its number of equivalent wavevectors, its frequency, speed and lifetime, and their joint share: branch 2 at q = (0, 1/11, 1/9), ×4, 9 cm⁻¹, 1.9 km/s, 18 ps, 3.1%; branch 3 at q = (1/5, 0, −1/9), ×2, 13 cm⁻¹, 2.2 km/s, 16 ps, 2.5%; branch 3 at q = (1/5, 0, 0), ×2, 15 cm⁻¹, 2.5 km/s, 12 ps, 2.5%; branch 3 at q = (0, 1/11, 0), ×2, 11 cm⁻¹, 2.5 km/s, 16 ps, 2.4%; branch 2 at q = (0, 0, 1/9), ×2, 8 cm⁻¹, 1.5 km/s, 33 ps, 2.2%; branch 3 at q = (0, 1/11, 1/9), ×4, 16 cm⁻¹, 2.4 km/s, 6.6 ps, 1.9%; branch 3 at q = (0, 0, 1/9), ×2, 10 cm⁻¹, 1.8 km/s, 18 ps, 1.9%; branch 3 at q = (1/5, 1/11, 0), ×4, 16 cm⁻¹, 2.3 km/s, 7.0 ps, 1.9%. The modes nearest Γ also stand for the longer waves that the mesh misses, so their shares, and those of the lowest frequencies, depend on the mesh. The four-phonon rates are sampled at random, so the lifetime and share of a mode that is scattered mostly that way can be far off.", "It would be 20% higher without four-phonon scattering, the same with one isotope of each element, and the same by relaxation times, which treat every collision as resisting the flow. Tunnelling between modes gives 41% of it, or 0.11 W/(m K), which is left out of the shares of the heat above. Our own correction for the longest sound waves, which phono3py's mesh samples poorly, gives 8% of the conductivity. In grains of 100 nm, whose walls scatter every phonon, it is 0.26 W/(m K), or 96% as much. That includes 0.11 W/(m K) of tunnelling, which was calculated again with the walls' scattering added to the modes' widths. Of the heat in those grains, tunnelling aside, half is carried below 19 cm⁻¹ and nine tenths below 65, and the lowest three branches carry 73%. With tunnelling, the conductivity within such a grain is 0.27 W/(m K) along a, 0.24 along b and 0.28 along c. Tunnelling isn't calculated again for the mean values without four-phonon scattering and with one isotope of each element, but is held at 0.11 W/(m K).", "By the fitted force constants, the lowest optical mode at Γ is 31 cm⁻¹, with 98% of its kinetic energy on Br (69% on Br2 and 29% on Br1); and the lowest mode of the waves that double the cell, at q = (1, 0, 1/2), is 16 cm⁻¹, with 52% of its kinetic energy on Br (32% on Br1 and 20% on Br2), 30% on Rb and 17% on Au (17% on Au2). Under 40 cm⁻¹ the fit can be off by tens of cm⁻¹, and can hide a weak instability. A mode can be low because its atoms are heavy, so these shares needn't show which atom is held most loosely.", "At 300 K its phonons are strongly damped. Heat then also shifts their frequencies, which is left out, and can change the value by a third or more.", "A separate calculation of its harmonic spectrum, by frozen waves, found no imaginary mode at its own wavevectors.", "The remaining notes are on the crystal's structure and ground state.", "In r²SCAN+rVV10, a gap as narrow as this crystal's is often half the real one, or less."]}, "run_times": {"this_property": ["Drawing of randomly displaced supercells: 1 s on 4 vCPUs (AMD EPYC).", "r²SCAN+rVV10 single point, 146 runs: from 8 s (30 atoms, 24 k-points) to 73 s (50 atoms, 24 k-points) on 16 vCPUs, summing to 63 min.", "r²SCAN DFPT permittivity and Born charges with their ground state (10 atoms, 120 k-points, 972-point k-mesh for the density and further k-points of its own for the field's response): 6.1 min on 16 vCPUs (Intel Xeon).", "phono3py and FourPhonon, phonon Boltzmann transport with three-phonon scattering and randomly sampled four-phonon processes, after a fit of force constants to given forces (10 atoms, 990 three-phonon q-points): 4.3 min on 16 vCPUs (Intel Xeon).", "Together these used 20 vCPU-hours."]}}